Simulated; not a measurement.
{"material": "amorphous SiO₂/largely crystalline HfO₂ with an oxide layer of 75% Be and 25% Ti", "family": "dipole layers between amorphous silica and largely crystalline hafnia", "design": {"dopant": "Ti", "codopant": "Be", "share": 75}, "added_cations_1e14_per_cm2": {"Be": 5.44, "Ti": 1.81}, "method": "Learned potentials made this structure. NEP89 quenched the two films, and PET-MAD relaxed them, and then, with every mass set to 25 u, melted the middle of the stack at 5000 K, held it at 3200 K for 4.5 ps, cooled it to 1400 K in 9 ps and then to 100 K, and relaxed it. r²SCAN at 500 eV (PAW, Γ point, dipole correction) then relaxed it for up to 12 steps, towards 0.12 eV/Å. Atoms tagged 0 stayed where the potentials put them, and those tagged 2 moved as one body. The undoped stacks' and crystalline oxides' values were calculated beforehand in the DFT code, with the same PAW files. A threshold shift is the vacuum step of a blank, which is the same stack with a layer of HfO₂, less this stack's.", "check_against_measurements": "This method missed its check: for six elements, differences between mean shifts were 0.32 V off, where 0.25 was allowed and predicting no change gives 0.44. That supports a large change's direction, and not its size. The other quantities are unchecked. No measured shift was compared for Be. Measured with Ti alone, in other stacks: about +0.25 V for 1 nm of its oxide (Maeng et al., Applied Physics Letters 96, 082905, 2010).", "limits": "There is no silicon channel, gate metal or fixed charge, and the layer was put at the interface by hand. The potentials have no explicit long-range electrostatics. PET-MAD's energies favour large dipoles more than r²SCAN's do, so it probably exaggerates differences between layers. The slab's free faces can set its gap. The melt's height is fixed by an assumed volume for each oxide, which the added thickness mostly repeats.", "note": "This is one small glass. Its step scatters from glass to glass by 0.6 to 1.2 V, depending on the layer, so only the mean of many is a prediction. A state's shares are as the DFT code divides it among the atoms, and another division would give other shares.", "zero_of_the_shifts": "The blank only adds HfO₂ to HfO₂, which should shift nothing, yet its vacuum step lies 0.26 ± 0.05 V from that of the stack with no layer, for an unknown cause. So the zero of these shifts is unsure by about that much, and those from the blank were mostly more negative than the measured ones.", "threshold_shift_of_all_cells_V": {"mean": 0.125, "standard_error": 0.074, "cells": 128, "mean_from_the_stack_with_no_layer": 0.389}, "r2SCAN": {"vacuum_step_hafnia_less_silica_eV": -1.626, "slab_gap_eV": 3.38, "highest_filled_state_shares": {"O": 0.95, "Si": 0.0, "Hf": 0.05, "Ti": 0.0, "Be": 0.0}, "lowest_empty_state_shares": {"O": 0.25, "Si": 0.0, "Hf": 0.09, "Ti": 0.66, "Be": 0.0}, "threshold_shift_V": 0.61, "largest_force_left_eV_per_angstrom": 0.07, "dopants": {"Be": {"effective_coordination_number": 2.85, "oxygen_bond_angstrom": 1.546, "share_of_its_oxygens_on_Si": 0.57, "share_of_its_oxygens_on_Hf": 0.29}, "Ti": {"effective_coordination_number": 4.21, "oxygen_bond_angstrom": 1.87, "share_of_its_oxygens_on_Si": 0.2, "share_of_its_oxygens_on_Hf": 0.6}}, "Si_O_Si_bridges": 39, "oxygens_on_one_Si": 18, "O_O_bonds": 0}, "structure_from_the_learned_potentials": {"cell_angstrom": [10.5, 10.5, 28.0], "elements": "O Si O O O Si Si Si Si O O Si O O O O Si O O O O O O Si O Si O O O O O Si O O O O Si O O Si O O Si O Si Si O O O Si Si Si Si O Si Si O Si O O O Si Si O O O O O O O O O O Hf O O O Hf Hf Hf O O O Hf O O O O Hf Hf Hf Hf O Hf Hf O O O O O Hf Hf O O O Hf Hf Hf O O O O O O O Hf O O O O O O O Hf O O Hf Hf Hf O O Hf O O O O Hf O O O O O O Hf O Ti O Be O O Be O Be O Be Ti O Be Be O O O", "tags": "100111011111110000011000110101110111101010111000010100011101000001110001222211122121211111112122112221212221222211121112211212122111221122112212111111111111111111", "positions_angstrom": [[4.998, 9.593, 12.466], [4.524, 10.298, 5.876], [1.972, 4.996, 6.422], [3.15, 0.089, 9.684], [2.372, 5.792, 10.82], [6.714, 2.407, 11.962], [3.104, 3.962, 6.992], [0.411, 7.397, 14.667], [5.753, 8.833, 11.271], [1.036, 9.14, 9.724], [0.35, 5.985, 13.931], [1.693, 10.446, 10.397], [5.194, 2.117, 11.752], [7.374, 3.241, 10.722], [4.598, 0.019, 7.514], [3.506, 0.895, 5.213], [0.924, 6.164, 6.888], [7.426, 4.479, 6.269], [9.435, 8.549, 8.586], [3.222, 10.063, 14.172], [7.331, 9.079, 11.379], [1.912, 10.171, 6.818], [0.801, 6.593, 8.457], [9.848, 1.529, 6.22], [9.636, 9.917, 12.176], [6.802, 4.585, 14.059], [3.828, 8.836, 5.652], [7.653, 1.064, 12.232], [4.62, 3.964, 6.325], [5.665, 4.981, 15.122], [4.777, 4.946, 10.634], [0.147, 7.805, 9.418], [3.237, 8.404, 8.171], [9.642, 0.343, 14.694], [6.381, 5.211, 12.653], [0.796, 8.854, 13.865], [4.883, 9.473, 14.099], [7.57, 10.186, 7.47], [6.905, 2.936, 13.592], [2.565, 8.672, 6.696], [0.865, 1.337, 10.49], [9.697, 3.078, 6.627], [5.372, 2.707, 18.014], [5.377, 7.3, 11.506], [5.938, 5.842, 11.268], [2.15, 1.126, 6.096], [9.974, 0.565, 7.534], [9.91, 5.659, 6.504], [6.497, 2.114, 6.856], [3.298, 4.63, 10.091], [7.138, 0.727, 6.286], [8.361, 10.321, 11.351], [8.919, 4.444, 6.975], [8.658, 4.427, 8.594], [4.135, 9.626, 8.799], [7.346, 4.369, 9.517], [5.338, 9.204, 9.754], [2.271, 9.126, 13.102], [6.092, 4.233, 8.472], [1.944, 10.166, 11.974], [2.488, 2.455, 6.992], [8.942, 10.105, 8.352], [6.124, 3.7, 6.928], [1.508, 7.546, 6.214], [8.492, 1.073, 5.441], [7.184, 5.803, 10.249], [8.627, 0.256, 9.818], [10.394, 6.949, 10.732], [3.309, 4.565, 8.458], [6.03, 0.002, 5.34], [0.724, 1.404, 5.363], [2.903, 3.214, 10.784], [3.648, 2.7, 20.969], [5.398, 3.816, 21.25], [0.152, 5.226, 20.768], [5.392, 5.187, 22.719], [1.84, 6.6, 18.653], [7.227, 10.431, 18.634], [0.201, 5.191, 18.607], [7.151, 1.233, 22.36], [7.149, 10.476, 20.778], [5.639, 1.328, 18.886], [1.897, 10.437, 22.732], [3.984, 6.019, 15.115], [7.146, 7.95, 20.961], [1.67, 7.308, 15.688], [1.92, 9.417, 19.161], [9.556, 6.61, 17.912], [2.09, 8.201, 17.457], [3.689, 0.355, 18.715], [2.01, 2.849, 17.103], [7.736, 1.128, 14.789], [3.637, 5.227, 20.769], [8.66, 2.641, 17.513], [8.902, 3.815, 21.253], [8.895, 5.19, 22.72], [1.928, 1.364, 18.595], [5.384, 9.39, 19.153], [8.904, 10.437, 22.73], [5.399, 10.438, 22.733], [5.396, 9.068, 21.26], [3.625, 5.46, 18.546], [3.645, 10.476, 20.776], [3.73, 9.448, 17.291], [0.151, 2.7, 20.971], [3.642, 6.478, 22.354], [1.899, 3.817, 21.257], [0.161, 0.226, 18.686], [0.15, 10.478, 20.772], [0.145, 7.952, 20.964], [5.402, 2.38, 22.78], [1.891, 7.63, 22.784], [9.164, 3.944, 18.985], [8.788, 2.73, 15.463], [10.467, 1.574, 17.099], [3.65, 1.231, 22.36], [0.092, 3.008, 13.272], [0.33, 4.183, 16.675], [5.277, 6.733, 18.914], [1.901, 2.38, 22.787], [5.396, 7.628, 22.782], [2.786, 7.737, 12.663], [6.694, 3.083, 17.217], [7.144, 6.48, 22.349], [1.723, 1.592, 15.395], [7.141, 5.226, 20.764], [9.007, 8.228, 17.136], [8.897, 9.068, 21.256], [0.151, 1.229, 22.36], [0.298, 9.302, 17.181], [3.202, 4.556, 16.672], [10.049, 4.267, 14.635], [7.153, 2.701, 20.966], [8.892, 7.63, 22.781], [7.717, 0.685, 16.755], [1.938, 4.011, 18.965], [1.894, 9.068, 21.257], [3.644, 7.951, 20.97], [8.794, 1.265, 19.002], [4.982, 3.922, 19.007], [1.895, 5.188, 22.73], [8.9, 2.381, 22.787], [8.942, 9.271, 19.025], [0.144, 6.482, 22.354], [7.002, 8.615, 17.312], [1.097, 2.779, 11.66], [3.256, 5.396, 13.474], [10.084, 9.874, 13.571], [3.828, 6.982, 17.041], [9.467, 7.82, 15.255], [0.222, 1.114, 15.608], [0.404, 4.18, 10.891], [0.729, 5.671, 10.752], [2.684, 2.093, 12.925], [2.587, 1.24, 14.145], [5.266, 8.064, 17.794], [4.818, 7.98, 14.736], [2.808, 6.27, 12.313], [3.739, 2.432, 11.874], [6.006, 10.499, 14.664], [8.259, 5.07, 14.47], [3.994, 2.078, 17.323]]}, "structure_after_r2SCAN": {"cell_angstrom": [10.5, 10.5, 28.0], "elements": "O Si O O O Si Si Si Si O O Si O O O O Si O O O O O O Si O Si O O O O O Si O O O O Si O O Si O O Si O Si Si O O O Si Si Si Si O Si Si O Si O O O Si Si O O O O O O O O O O Hf O O O Hf Hf Hf O O O Hf O O O O Hf Hf Hf Hf O Hf Hf O O O O O Hf Hf O O O Hf Hf Hf O O O O O O O Hf O O O O O O O Hf O O Hf Hf Hf O O Hf O O O O Hf O O O O O O Hf O Ti O Be O O Be O Be O Be Ti O Be Be O O O", "tags": "100111011111110000011000110101110111101010111000010100011101000001110001222211122121211111112122112221212221222211121112211212122111221122112212111111111111111111", "positions_angstrom": [[5.028, 9.575, 12.417], [4.524, 10.298, 5.876], [1.972, 4.996, 6.422], [3.158, 0.094, 9.669], [2.374, 5.75, 10.801], [6.753, 2.368, 11.913], [3.104, 3.962, 6.992], [0.498, 7.294, 14.484], [5.779, 8.817, 11.221], [1.057, 9.096, 9.7], [0.442, 5.904, 13.703], [1.706, 10.399, 10.367], [5.25, 2.034, 11.665], [7.413, 3.231, 10.703], [4.598, 0.019, 7.514], [3.506, 0.895, 5.213], [0.924, 6.164, 6.888], [7.426, 4.479, 6.269], [9.435, 8.549, 8.586], [3.29, 9.982, 14.122], [7.355, 9.047, 11.357], [1.912, 10.171, 6.818], [0.801, 6.593, 8.457], [9.848, 1.529, 6.22], [9.686, 9.833, 12.083], [6.874, 4.571, 14.004], [3.828, 8.836, 5.652], [7.715, 1.033, 12.222], [4.62, 3.964, 6.325], [5.758, 4.947, 15.096], [4.788, 4.91, 10.655], [0.135, 7.782, 9.417], [3.237, 8.404, 8.171], [9.72, 0.275, 14.561], [6.418, 5.268, 12.647], [0.87, 8.781, 13.762], [4.959, 9.425, 14.05], [7.57, 10.186, 7.47], [6.935, 2.933, 13.518], [2.565, 8.672, 6.696], [0.863, 1.273, 10.46], [9.697, 3.078, 6.627], [5.483, 2.588, 17.785], [5.369, 7.294, 11.429], [5.946, 5.837, 11.246], [2.15, 1.126, 6.096], [9.974, 0.565, 7.534], [9.91, 5.659, 6.504], [6.497, 2.114, 6.856], [3.32, 4.606, 10.077], [7.138, 0.727, 6.286], [8.392, 10.281, 11.319], [8.919, 4.444, 6.975], [8.658, 4.427, 8.594], [4.135, 9.626, 8.799], [7.349, 4.364, 9.507], [5.367, 9.223, 9.721], [2.361, 9.044, 13.045], [6.092, 4.233, 8.472], [2.012, 10.075, 11.921], [2.488, 2.455, 6.992], [8.942, 10.105, 8.352], [6.124, 3.7, 6.928], [1.508, 7.546, 6.214], [8.492, 1.073, 5.441], [7.191, 5.798, 10.23], [8.616, 0.269, 9.804], [10.388, 6.914, 10.726], [3.309, 4.565, 8.458], [6.03, 0.002, 5.34], [0.724, 1.404, 5.363], [2.941, 3.163, 10.709], [3.781, 2.589, 20.763], [5.531, 3.706, 21.044], [0.284, 5.116, 20.562], [5.524, 5.077, 22.513], [1.954, 6.5, 18.475], [7.35, 10.316, 18.446], [0.327, 5.109, 18.412], [7.284, 1.123, 22.154], [7.282, 10.366, 20.572], [5.758, 1.219, 18.668], [2.03, 10.327, 22.526], [4.053, 5.937, 14.984], [7.278, 7.84, 20.754], [1.747, 7.167, 15.52], [2.046, 9.313, 18.96], [9.674, 6.511, 17.696], [2.193, 8.098, 17.274], [3.812, 0.244, 18.506], [2.127, 2.752, 16.932], [7.823, 1.089, 14.66], [3.769, 5.117, 20.562], [8.768, 2.546, 17.375], [9.035, 3.705, 21.047], [9.028, 5.08, 22.514], [2.054, 1.257, 18.407], [5.504, 9.278, 18.946], [9.036, 10.327, 22.524], [5.532, 10.328, 22.527], [5.529, 8.958, 21.054], [3.747, 5.358, 18.366], [3.778, 10.365, 20.57], [3.834, 9.345, 17.086], [0.284, 2.59, 20.765], [3.775, 6.368, 22.148], [2.032, 3.707, 21.05], [0.276, 0.13, 18.492], [0.283, 10.367, 20.566], [0.277, 7.841, 20.758], [5.535, 2.27, 22.573], [2.024, 7.52, 22.577], [9.286, 3.862, 18.806], [8.915, 2.656, 15.318], [10.568, 1.512, 16.951], [3.783, 1.12, 22.154], [0.182, 2.932, 13.19], [0.47, 4.127, 16.499], [5.415, 6.616, 18.711], [2.034, 2.27, 22.581], [5.529, 7.517, 22.576], [2.881, 7.635, 12.679], [6.803, 2.944, 16.973], [7.276, 6.37, 22.143], [1.796, 1.504, 15.246], [7.274, 5.116, 20.558], [9.12, 8.136, 16.939], [9.029, 8.958, 21.05], [0.283, 1.119, 22.154], [0.411, 9.215, 16.982], [3.309, 4.465, 16.501], [10.142, 4.216, 14.514], [7.285, 2.591, 20.76], [9.025, 7.52, 22.574], [7.871, 0.572, 16.61], [2.059, 3.905, 18.782], [2.027, 8.958, 21.051], [3.777, 7.841, 20.763], [8.91, 1.168, 18.852], [5.105, 3.803, 18.784], [2.028, 5.078, 22.524], [9.033, 2.27, 22.58], [9.078, 9.166, 18.828], [0.277, 6.372, 22.147], [7.126, 8.509, 17.126], [1.151, 2.733, 11.575], [3.331, 5.243, 13.371], [10.165, 9.794, 13.465], [3.912, 6.887, 16.891], [9.55, 7.702, 15.064], [0.286, 1.069, 15.449], [0.429, 4.13, 10.811], [0.728, 5.635, 10.722], [2.748, 1.987, 12.804], [2.664, 1.137, 14.021], [5.39, 7.95, 17.593], [4.936, 7.924, 14.663], [2.836, 6.176, 12.28], [3.789, 2.342, 11.759], [6.067, 10.468, 14.6], [8.348, 5.019, 14.398], [4.103, 1.968, 17.102]]}, "run_times": ["melt and quench of 2 cells with the learned potential PET-MAD, 64 runs (162 atoms): 3,351 to 7,059 s each on 4 vCPUs (AMD EPYC).", "r²SCAN relaxation, 128 runs (162 atoms): 124 to 1,234 s each on 16 vCPUs (AMD EPYC, Intel Xeon).", "HSE06 single point, 4 runs (162 atoms): 381 to 1,154 s each on 16 vCPUs (AMD EPYC, Intel Xeon)."]}